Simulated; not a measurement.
{"formula": "CuSbS2", "space_group": "Pnma", "property": "point defect", "of": {"defect": "interstitial H"}, "method": {"name": "HSE06 supercell at one k-point, with the atoms held where r²SCAN+rVV10 left them after a search in PBEsol, and corrected for its size", "program": "VASP 6.6.1, with our DFT code for the band gap and the permittivities, and pydefect 0.10.1 for the correction", "known_error": "Hydrogen's levels were 0.09 eV from measured ones on average in eight semiconductors."}, "notes": ["Charges from +1 to −1 were calculated, in a supercell of 64 atoms whose images lie 9.7 Å apart. There, at one mean-value k-point, away from Γ, VASP relaxed 13 defect structures with PBEsol, and then, with r²SCAN+rVV10, the best at each charge that the defect held. A relaxation stops, often at its first step in the second functional, once it is predicted to gain under 4 meV more in the first or 8 meV in the second, and that gain is counted. One that runs out of steps may have up to 50 meV left. The size correction (after Kumagai and Oba) uses a static permittivity of 15 to 38 by axis.", "VASP then ran HSE06 on three of the defect's structures and on the perfect cell, with the atoms held. Those are the states that were stable in r²SCAN or might become so, and the hybrid hasn't tested any other charge. The valence-band top is the perfect cell's highest level, moved by r²SCAN's step from its k-point to the true top, and the gap of 1.6 eV is HSE06's by our DFT code. These values leave out spin–orbit coupling, which hardly changes the ground state's gap.", "Only its likeliest places were calculated, so a lower one may have been missed. Only the nearest neighbours are listed, so longer bonds may be left out.", "The remaining notes are on the crystal's structure and ground state.", "r²SCAN+rVV10 puts Cu's and Ag's filled d levels too high, so such a compound's gap is typically 0.6 to 1.1 eV too narrow, and can close."], "caution": "The crystal's structure or ground state is in some doubt; see the notes after the results.", "values": {"host_band_gap_eV": 1.62, "stable_charges": [1, -1], "transition_levels": [{"charges": "+1/-1", "above_valence_band_eV": 0.96, "below_conduction_band_eV": 0.66}]}, "structure": {"cell": {"a": 6.045, "b": 3.772, "c": 14.41}, "sites": [["Cu", "4c", 0.2458, 0.25, 0.1736], ["Sb", "4c", 0.2738, 0.25, 0.9364], ["S", "4c", 0.1216, 0.25, 0.3224], ["S", "4c", 0.378, 0.25, 0.5986]], "relaxed_in": "r²SCAN+rVV10", "starting_structure": "a measured one from the Crystallography Open Database"}, "ground_state": {"method": "r²SCAN+rVV10", "program": "our DFT code", "energy_above_hull_meV_per_atom": 2, "magnetic_order": "none"}, "notes_on_the_results": {"notes": ["As the Fermi level rises through the gap, the defect's charge goes from +1 to −1. (+1/−1) lies 0.96 eV above the valence-band top and 0.66 eV below the conduction-band bottom. It takes more than one electron at once (negative U), and there the charge 0 lies 0.28 eV higher.", "Counting from the valence-band top, the study from r²SCAN+rVV10's energies, in the same gap, has (+1/−1) at 1.06 eV.", "At a charge of +1, it has 1 S at 1.36 Å. At a charge of −1, it has 1 Sb at 1.82 Å and 1 S at 1.92 Å.", "The remaining notes are on the crystal's structure and ground state.", "Learned potentials relaxed some other structures of this formula and put them higher, and DFT didn't calculate them, so one may still be lower."]}, "run_times": {"this_property": ["Our DFT code, r²SCAN single point, 2 runs (16 atoms): 13 s (30 k-points) and 25 s (120 k-points) on 4 vCPUs (Intel Xeon).", "Our DFT code, r²SCAN single point with band energies (16 atoms, 30 k-points, bands at 56 k-points): 8 s on 16 vCPUs (AMD EPYC).", "Our DFT code, r²SCAN single point with band energies, 5 runs (16 atoms): from 12 s (30 k-points, bands at 15 k-points) to 23 s (30 k-points, bands at 29 k-points) on 4 vCPUs, summing to 89 s.", "Our DFT code, HSE06 single point with band energies (16 atoms, 64 k-points, bands at 4 k-points): 4.4 min on 16 vCPUs (AMD EPYC).", "Our DFT code, r²SCAN DFPT Γ-point phonons, permittivity and Born charges with their ground state (16 atoms, 80 k-points, further k-points of its own for the field's response): 1.9 min on 16 vCPUs (AMD EPYC).", "pydefect, finite-size charge corrections, 15 runs: 1 to 3 s each on 4 vCPUs, summing to 35 s.", "Its runs, timed or not, include those on the perfect crystal, and the semilocal search for the defect's structures."]}}